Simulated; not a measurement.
{"material": "amorphous SiO₂/largely crystalline HfO₂ with an oxide layer of 75% Lu and 25% Ca", "family": "dipole layers between amorphous silica and largely crystalline hafnia", "design": {"dopant": "Ca", "codopant": "Lu", "share": 75}, "added_cations_1e14_per_cm2": {"Ca": 1.81, "Lu": 5.44}, "method": "Learned potentials made this structure. NEP89 quenched the two films, and PET-MAD relaxed them, and then, with every mass set to 25 u, melted the middle of the stack at 5000 K, held it at 3200 K for 4.5 ps, cooled it to 1400 K in 9 ps and then to 100 K, and relaxed it. r²SCAN at 500 eV (PAW, Γ point, dipole correction) then relaxed it for up to 12 steps, towards 0.12 eV/Å. Atoms tagged 0 stayed where the potentials put them, and those tagged 2 moved as one body. The undoped stacks' and crystalline oxides' values were calculated beforehand in the DFT code, with the same PAW files. A threshold shift is the vacuum step of a blank, which is the same stack with a layer of HfO₂, less this stack's.", "check_against_measurements": "This method missed its check: for six elements, differences between mean shifts were 0.32 V off, where 0.25 was allowed and predicting no change gives 0.44. That supports a large change's direction, and not its size. The other quantities are unchecked. No measured shift was compared for Ca. No measured shift was compared for Lu.", "limits": "There is no silicon channel, gate metal or fixed charge, and the layer was put at the interface by hand. The potentials have no explicit long-range electrostatics. PET-MAD's energies favour large dipoles more than r²SCAN's do, so it probably exaggerates differences between layers. The slab's free faces can set its gap. The melt's height is fixed by an assumed volume for each oxide, which the added thickness mostly repeats.", "note": "This is one small glass. Its step scatters from glass to glass by 0.6 to 1.2 V, depending on the layer, so only the mean of many is a prediction. A state's shares are as the DFT code divides it among the atoms, and another division would give other shares.", "zero_of_the_shifts": "The blank only adds HfO₂ to HfO₂, which should shift nothing, yet its vacuum step lies 0.26 ± 0.05 V from that of the stack with no layer, for an unknown cause. So the zero of these shifts is unsure by about that much, and those from the blank were mostly more negative than the measured ones.", "threshold_shift_of_all_cells_V": {"mean": -0.442, "standard_error": 0.078, "cells": 128, "mean_from_the_stack_with_no_layer": -0.178}, "r2SCAN": {"vacuum_step_hafnia_less_silica_eV": -0.055, "slab_gap_eV": 3.892, "highest_filled_state_shares": {"O": 0.95, "Si": 0.0, "Hf": 0.04, "Lu": 0.0, "Ca": 0.0}, "lowest_empty_state_shares": {"O": 0.42, "Si": 0.0, "Hf": 0.58, "Lu": 0.0, "Ca": 0.0}, "threshold_shift_V": -1.0, "largest_force_left_eV_per_angstrom": 0.103, "dopants": {"Ca": {"effective_coordination_number": 5.62, "oxygen_bond_angstrom": 2.399, "share_of_its_oxygens_on_Si": 1.0, "share_of_its_oxygens_on_Hf": 0.1}, "Lu": {"effective_coordination_number": 5.22, "oxygen_bond_angstrom": 2.211, "share_of_its_oxygens_on_Si": 0.46, "share_of_its_oxygens_on_Hf": 0.54}}, "Si_O_Si_bridges": 38, "oxygens_on_one_Si": 18, "O_O_bonds": 0}, "structure_from_the_learned_potentials": {"cell_angstrom": [10.5, 10.5, 29.0], "elements": "O Si O O O Si Si Si Si O O Si O O Si O O Si O O O Si O O O O O Si Si Si O O O O O Si O Si O Si O O O Si Si O O O Si Si O O Si O Si O O O O O O Si O O Si O O O O O O Si Hf O O Hf O Hf O Hf O O Hf O Hf O O O O O Hf Hf Hf O O Hf O O O Hf O Hf O Hf O O O O Hf Hf Hf Hf O Hf O O O Hf O O O O O Hf O Hf O O O O Hf O O O O Hf O O O O O Hf O O Lu Lu Lu Ca Lu O O O O O O O Lu Ca O O Lu O O", "tags": "0001011010000111101011011110001101000101110000011001111010000110010101112222112111222211111122212211222211112211122221122121221111122111212222111111111111111111111", "positions_angstrom": [[9.705, 2.914, 5.464], [5.353, 4.503, 6.874], [2.316, 9.972, 5.988], [6.739, 3.603, 11.089], [0.91, 6.389, 7.804], [8.924, 9.715, 11.308], [4.281, 10.113, 14.511], [0.956, 6.766, 6.205], [3.354, 6.318, 11.498], [6.154, 0.969, 8.07], [7.594, 1.298, 5.902], [10.492, 2.656, 8.614], [0.578, 3.699, 7.518], [8.433, 8.348, 10.53], [3.839, 4.13, 9.49], [1.98, 6.698, 10.556], [1.954, 10.309, 10.664], [9.18, 1.547, 6.24], [4.947, 0.485, 10.595], [6.654, 5.392, 6.495], [2.995, 5.483, 12.848], [1.25, 2.96, 14.01], [1.204, 1.643, 8.992], [0.171, 4.131, 14.418], [7.13, 10.355, 16.741], [4.215, 0.833, 15.599], [8.484, 8.36, 14.756], [7.882, 5.614, 7.5], [3.874, 9.891, 6.525], [2.011, 6.292, 8.99], [9.898, 0.009, 10.25], [6.068, 8.74, 9.5], [5.508, 2.968, 6.357], [9.958, 4.798, 12.021], [10.183, 0.298, 5.89], [0.75, 9.684, 6.454], [4.953, 0.424, 5.822], [7.271, 7.727, 9.557], [9.308, 1.839, 7.839], [3.849, 4.272, 13.58], [1.201, 2.801, 12.322], [4.251, 5.179, 10.69], [0.666, 5.363, 5.382], [6.073, 1.426, 6.504], [3.725, 6.947, 6.687], [9.153, 5.271, 6.656], [5.13, 4.514, 8.495], [2.38, 4.659, 9.052], [10.178, 3.242, 11.646], [10.303, 4.247, 6.197], [4.221, 5.457, 6.23], [10.064, 3.266, 10.034], [0.863, 0.085, 9.501], [7.644, 0.043, 11.877], [6.824, 4.763, 10.061], [3.804, 10.355, 8.089], [9.143, 2.324, 12.405], [2.442, 7.147, 5.751], [4.506, 8.368, 6.45], [0.769, 9.697, 8.087], [0.193, 8.203, 5.988], [9.88, 8.309, 13.963], [0.672, 8.83, 14.743], [7.91, 7.113, 8.151], [4.909, 0.551, 9.039], [3.927, 7.736, 11.878], [7.689, 4.542, 8.722], [3.9, 2.532, 9.633], [3.37, 6.848, 8.283], [1.315, 1.583, 14.763], [6.8, 6.322, 10.393], [9.756, 5.244, 13.572], [0.843, 6.624, 23.18], [0.834, 2.622, 21.612], [0.843, 5.147, 21.796], [4.341, 1.37, 23.192], [1.717, 1.409, 19.129], [4.976, 6.356, 17.598], [2.592, 5.474, 23.612], [0.959, 10.042, 19.05], [6.844, 2.576, 14.76], [8.521, 4.985, 17.201], [6.09, 4.033, 22.086], [6.093, 0.222, 23.618], [0.839, 1.367, 23.192], [7.839, 10.401, 21.798], [3.567, 6.916, 19.018], [10.275, 0.232, 17.528], [0.646, 6.284, 16.166], [6.518, 6.118, 18.96], [0.845, 3.27, 19.27], [4.349, 9.476, 18.875], [7.841, 6.623, 23.183], [4.337, 7.871, 21.604], [0.841, 10.402, 21.79], [6.846, 4.584, 15.384], [2.59, 2.664, 23.566], [7.836, 2.623, 21.606], [3.286, 8.886, 14.788], [1.892, 4.67, 16.554], [6.093, 7.913, 23.56], [7.84, 1.372, 23.19], [4.342, 10.398, 21.803], [2.591, 4.032, 22.09], [7.769, 1.928, 18.263], [3.876, 0.077, 12.984], [4.745, 0.867, 18.493], [6.112, 3.872, 17.2], [6.09, 9.285, 22.088], [9.59, 9.288, 22.076], [8.494, 0.051, 18.211], [6.876, 8.526, 15.881], [0.757, 3.11, 17.257], [4.341, 6.618, 23.187], [2.584, 7.916, 23.557], [9.583, 2.668, 23.568], [7.836, 7.873, 21.597], [1.751, 6.855, 19.708], [2.564, 4.027, 20.027], [9.592, 5.478, 23.61], [4.34, 5.147, 21.797], [6.349, 6.545, 16.05], [9.591, 7.918, 23.547], [7.63, 7.583, 19.563], [4.337, 2.619, 21.607], [2.589, 9.284, 22.082], [1.024, 5.358, 18.513], [0.856, 7.967, 18.335], [9.482, 3.756, 19.837], [6.186, 9.136, 19.834], [9.754, 6.484, 17.625], [9.592, 0.224, 23.608], [6.091, 5.472, 23.611], [9.5, 9.659, 19.837], [3.31, 3.281, 17.387], [7.651, 3.886, 18.786], [2.586, 0.221, 23.611], [6.032, 3.75, 19.943], [7.84, 5.15, 21.795], [0.843, 7.872, 21.594], [6.088, 2.664, 23.561], [9.589, 4.035, 22.091], [2.584, 9.133, 20.004], [3.303, 6.116, 16.486], [2.248, 1.411, 16.729], [3.212, 1.509, 11.492], [4.232, 2.804, 19.36], [2.096, 9.008, 12.715], [7.145, 2.091, 12.618], [10.242, 6.772, 13.544], [5.132, 4.772, 14.38], [2.512, 9.837, 17.539], [9.354, 6.594, 19.576], [5.144, 8.372, 17.362], [8.299, 8.184, 17.676], [8.257, 5.108, 14.095], [5.972, 1.687, 16.587], [5.639, 9.182, 11.777], [2.601, 3.802, 14.632], [9.886, 9.174, 12.547], [2.021, 8.076, 16.228], [4.142, 2.99, 12.67], [5.801, 9.471, 14.432]]}, "structure_after_r2SCAN": {"cell_angstrom": [10.5, 10.5, 29.0], "elements": "O Si O O O Si Si Si Si O O Si O O Si O O Si O O O Si O O O O O Si Si Si O O O O O Si O Si O Si O O O Si Si O O O Si Si O O Si O Si O O O O O O Si O O Si O O O O O O Si Hf O O Hf O Hf O Hf O O Hf O Hf O O O O O Hf Hf Hf O O Hf O O O Hf O Hf O Hf O O O O Hf Hf Hf Hf O Hf O O O Hf O O O O O Hf O Hf O O O O Hf O O O O Hf O O O O O Hf O O Lu Lu Lu Ca Lu O O O O O O O Lu Ca O O Lu O O", "tags": "0001011010000111101011011110001101000101110000011001111010000110010101112222112111222211111122212211222211112211122221122121221111122111212222111111111111111111111", "positions_angstrom": [[9.705, 2.914, 5.464], [5.353, 4.503, 6.874], [2.316, 9.972, 5.988], [6.522, 3.637, 10.937], [0.91, 6.389, 7.804], [8.765, 9.771, 11.173], [3.94, 10.083, 14.301], [0.956, 6.766, 6.205], [3.272, 6.251, 11.483], [6.154, 0.969, 8.07], [7.594, 1.298, 5.902], [10.492, 2.656, 8.614], [0.578, 3.699, 7.518], [8.289, 8.365, 10.469], [3.794, 4.084, 9.463], [1.916, 6.688, 10.54], [1.797, 10.218, 10.614], [9.18, 1.547, 6.24], [4.881, 0.521, 10.6], [6.654, 5.392, 6.495], [2.79, 5.346, 12.73], [1.05, 2.924, 13.835], [1.204, 1.643, 8.992], [0.143, 4.257, 14.271], [6.821, 10.385, 16.398], [3.882, 0.823, 15.354], [8.142, 8.348, 14.417], [7.882, 5.614, 7.5], [3.874, 9.891, 6.525], [2.011, 6.292, 8.99], [9.742, 0.062, 10.109], [5.975, 8.82, 9.366], [5.508, 2.968, 6.357], [9.811, 4.846, 11.916], [10.183, 0.298, 5.89], [0.75, 9.684, 6.454], [4.953, 0.424, 5.822], [7.148, 7.759, 9.471], [9.308, 1.839, 7.839], [3.688, 4.15, 13.444], [0.997, 2.793, 12.17], [4.186, 5.141, 10.653], [0.666, 5.363, 5.382], [6.073, 1.426, 6.504], [3.725, 6.947, 6.687], [9.153, 5.271, 6.656], [5.13, 4.514, 8.495], [2.36, 4.652, 9.017], [9.977, 3.286, 11.556], [10.303, 4.247, 6.197], [4.221, 5.457, 6.23], [9.976, 3.31, 9.956], [0.75, 0.084, 9.463], [7.472, 0.072, 11.712], [6.619, 4.794, 9.905], [3.804, 10.355, 8.089], [8.892, 2.41, 12.282], [2.442, 7.147, 5.751], [4.506, 8.368, 6.45], [0.769, 9.697, 8.087], [0.193, 8.203, 5.988], [9.62, 8.384, 13.79], [0.315, 8.932, 14.677], [7.91, 7.113, 8.151], [4.909, 0.551, 9.039], [3.856, 7.648, 11.89], [7.689, 4.542, 8.722], [3.864, 2.485, 9.482], [3.37, 6.848, 8.283], [0.916, 1.563, 14.587], [6.586, 6.363, 10.238], [9.64, 5.352, 13.447], [0.431, 6.699, 22.852], [0.422, 2.696, 21.284], [0.43, 5.222, 21.468], [3.929, 1.445, 22.865], [1.351, 1.473, 18.852], [4.59, 6.414, 17.207], [2.18, 5.548, 23.284], [0.57, 10.103, 18.801], [6.642, 2.603, 14.545], [8.124, 4.99, 16.938], [5.678, 4.108, 21.758], [5.681, 0.296, 23.291], [0.427, 1.441, 22.864], [7.427, 10.475, 21.47], [3.14, 7.1, 18.573], [9.932, 0.29, 17.256], [0.216, 6.342, 15.897], [6.037, 6.18, 18.639], [0.471, 3.342, 18.972], [3.944, 9.496, 18.535], [7.429, 6.697, 22.855], [3.925, 7.945, 21.277], [0.429, 10.477, 21.463], [6.686, 4.584, 15.216], [2.177, 2.738, 23.239], [7.424, 2.698, 21.279], [2.968, 8.849, 14.613], [1.455, 4.696, 16.226], [5.681, 7.988, 23.232], [7.428, 1.446, 22.863], [3.93, 10.473, 21.476], [2.179, 4.106, 21.763], [7.405, 1.922, 18.018], [3.496, 0.024, 12.794], [4.34, 0.905, 18.158], [5.793, 3.825, 16.93], [5.678, 9.36, 21.76], [9.178, 9.362, 21.749], [8.145, 0.074, 17.9], [6.558, 8.537, 15.592], [0.349, 3.149, 16.97], [3.929, 6.692, 22.86], [2.172, 7.99, 23.23], [9.171, 2.742, 23.241], [7.424, 7.948, 21.27], [1.391, 6.897, 19.413], [2.176, 4.146, 19.712], [9.18, 5.553, 23.282], [3.928, 5.221, 21.469], [6.037, 6.56, 15.755], [9.179, 7.993, 23.22], [7.176, 7.613, 19.253], [3.925, 2.694, 21.279], [2.177, 9.359, 21.755], [0.623, 5.426, 18.211], [0.427, 8.012, 18.101], [9.109, 3.807, 19.534], [5.775, 9.187, 19.508], [9.347, 6.517, 17.368], [9.18, 0.298, 23.28], [5.679, 5.546, 23.283], [9.109, 9.716, 19.535], [2.888, 3.363, 17.141], [7.262, 3.868, 18.537], [2.174, 0.296, 23.283], [5.622, 3.802, 19.633], [7.428, 5.225, 21.467], [0.431, 7.947, 21.266], [5.676, 2.739, 23.234], [9.177, 4.11, 21.764], [2.199, 9.199, 19.702], [2.898, 6.116, 16.134], [1.9, 1.44, 16.511], [3.004, 1.466, 11.327], [3.828, 2.844, 19.046], [1.834, 8.889, 12.55], [6.869, 2.096, 12.424], [10.103, 6.888, 13.306], [4.946, 4.737, 14.201], [2.132, 9.869, 17.28], [8.88, 6.602, 19.292], [4.794, 8.428, 17.0], [7.909, 8.199, 17.369], [8.168, 5.189, 14.022], [5.652, 1.69, 16.306], [5.502, 9.138, 11.71], [2.463, 3.598, 14.455], [9.741, 9.277, 12.399], [1.66, 8.077, 16.062], [4.033, 2.908, 12.489], [5.473, 9.487, 14.146]]}, "run_times": ["melt and quench of 2 cells with the learned potential PET-MAD, 64 runs (163 atoms): 2,431 to 6,362 s each on 4 vCPUs (AMD EPYC, Intel Xeon).", "r²SCAN relaxation, 128 runs (163 atoms): 152 to 1,458 s each on 16 vCPUs (AMD EPYC, Intel Xeon).", "HSE06 single point, 4 runs (163 atoms): 861 to 1,273 s each on 16 vCPUs (AMD EPYC, Intel Xeon)."]}